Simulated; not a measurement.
{"what": "the N 1s, Zn 2p and O 1s XPS lines at a defect", "defect": "a vacancy of O", "passivant": "N", "place": "2.2 Å into the amorphous InGaZn₄O₇ from interface 1, amorphous InGaZn₄O₇ under amorphous Al₂O₃", "stack": "amorphous Al₂O₃ on amorphous InGaZn₄O₇", "series": ["XPS lines: N at the O vacancy of amorphous InGaZn₄O₇ in a stack of amorphous Al₂O₃ on amorphous InGaZn₄O₇, by its depth at interface 1, amorphous InGaZn₄O₇ under amorphous Al₂O₃"], "model": "The clean cell has 273 atoms and is 11.0 × 11.0 Å in the plane. It repeats 14 Å of amorphous InGaZn₄O₇ and 11 Å of amorphous Al₂O₃, with no vacuum. The periodic stack has 14 Å of amorphous InGaZn₄O₇ and 11 Å of amorphous Al₂O₃, with two abrupt interfaces and no hydrogen. Both glasses were melted and quenched together, with walls to keep their cations from mixing, on the learned potential NEP89, and then annealed on the learned potential PET-MAD, while a restraint kept the layers from polarising along the normal. This one was chosen from 10 that r²SCAN relaxed, by their energies, gaps, built-in fields and odd coordinations. r²SCAN aged it by keeping whichever of 490 local disturbances lowered it, and relaxed its atoms and its period at a fixed area. The disorder of so small a cell leaves a built-in field of about 0.6 V/nm in the amorphous Al₂O₃, in r²SCAN. It is one model of many possible local structures.", "method": "XPS binding energies by ΔSCF in VASP 6.6.1, with plane waves to 420 eV and PAW potentials, in the screened hybrid HSE06, the meta-GGA r²SCAN and the GGA PBEsol, each self-consistent. A binding energy is the total energy with one core electron taken from one atom, less the ground state's, with the atoms held. The valence electrons relax about the hole. The hole is spherical and has no spin, and the other core electrons are frozen, so there are no multiplets, spin–orbit splittings, satellites or widths. The structures were relaxed beforehand in our DFT code's HSE06. The runs have the one k-point (¼, ¼, ¼). The electron leaves the cell, and the hole's periodic images are removed by this study's own solution of Komsa and Pasquarello's model, with the layers' calculated optical permittivities. That leaves a lone hole at its nearest interface, with the thick layer on each side going on for ever, and with any layer of under 8.5 Å between them as it is. No layer has free carriers. The defect has the lowest form that a search found near its site, from starts that were built by rule or proposed by learned potentials. It's named as it was built, and its bonds show what it became. Only a few of the added and near atoms have a hole. Most near ones were picked for a bond to an added atom or for the largest change of their potential in our DFT code, so they aren't typical. Each charge has the spin that a search for lower electronic states found in our DFT code, and keeps it with the hole. Of the charges that stayed at the defect, those given are up to three that HSE06 has lowest as the Fermi level crosses the upper half of the gap of amorphous InGaZn₄O₇, with the one at its top, and the neutral one of a bare O vacancy. None under −4 was tried, and those over +4 only for some impurities and added protons. The defect's own images are removed by that model too, with static permittivities, and its cell is lined up with the clean stack at the far atoms. The PAW files are Al_GW, Ga_d, In_d, N, O and Zn. VASP's warning from BRMIX comes once, as a charged cell's run starts from neutral atoms' densities, and is harmless there. Where mixing didn't settle, a run went on by direct minimisation, and any error from FEXCP is that first try's.", "known_errors": "Against measurements, this study's HSE06 values (r²SCAN's at metals) were off on average by 0.32 eV (28.4%) in 55 shifts of atoms at interfaces or defects (with the right sign in 50 of the 51 of 0.3 eV or more), 0.33 eV (12.1%) in 16 shifts between layers (with the right sign in 16 of the 16 of 0.3 eV or more) and 0.42 eV (42% of a typical shift of 1 eV) in 38 lines counted from another element's or from a metal's Fermi level. Our marks are 25% with nine right signs in ten for each of the first two groups, and 0.5 eV for the third. By those, the first misses. Without GeO₂'s values, whose miss led us to change Ge's PAW file, the first group was 0.29 eV (26.6%) off, and the first misses. 49 more measured values have no calculated one. A measured peak's assignment to a bonding is itself often inferred, and some were measured on another shell, as Ga's and Ge's 3d. Of the shifts in the first two groups, O's 12 were 0.50 eV (32.1%) off. As a test of the frozen core, HSE06's shifts between gas molecules were set against all-electron ΔSCF in PySCF: N 1s was, on average over 5 shifts, 0.07 eV (2%) off; Zn 2p was, on average over 2 shifts, 0.07 eV (5%) too small; O 1s was, on average over 15 shifts, 0.02 eV (1%) off. In r²SCAN, a cell of twice the area moved six shifts in three clean stacks by up to 0.04 eV (4% of a shift of 1 eV), and a 4 × 4 mesh of k-points by up to 0.01. A shift between two layers includes this model's interface dipole. Its error can only be judged from the band offsets, which have the functional's own error too. Over this study's defects the size checks average 0.02, 0.03 and 0.07 eV at charges 0, ±1 and ±2 (about 9, 3 and 6% of the initial-state changes), though far-reaching forms have none. At ±3 and ±4, where few have one, the correction for the defect's images averages 0.4 eV (25%). No higher charge has one, so those are the least sure. ", "notes": ["With the defect in charge +4, O122 lies 2.3 Å from its own site in the clean stack; O122 has moved onto the site of O123; 22 bonds beyond the defect's own atoms have formed or broken, so the changes include a rearrangement of the stack.", "An unpaired electron splits the lines of the atoms that it lies on, and the values are of the mean.", "No value is given where it wasn't run, as r²SCAN's hole had drawn electrons into an empty level. That is so in HSE06 for N274 in charge +4 and N274 in charge 0.", "No value is given where the hole pulls an empty level under the filled ones, and draws electrons into it, which sudden photoemission need not do. That is so in r²SCAN and PBEsol for N274 in charge +4, O122 in charge +4 and N274 in charge 0, and in PBEsol for Zn53 in charge 0."], "conventions": "A shift is positive where the binding energy is higher, and counts from a layer's mean line in the clean stack: Zn 2p and O 1s from that of the amorphous InGaZn₄O₇ and O 1s from that of the amorphous Al₂O₃. A mean line is that of the layer's regular inner atoms, with their mean initial state and the mean screening of up to three of them. A shift's initial-state part is that of the core's Kohn–Sham level in the ground state, and its final-state part is the rest, which comes from how the hole is screened. Where both layers have an element, each atom's shift counts from the layer in which it lies. No shift between the two layers is given, since this model's interface dipole is probably far from a real stack's. Each binding energy is calculated as a difference from the same line in a gas, and put on an absolute scale by the measured N 1s at 405.56 eV in NH₃ (as given in Huang, J. Chem. Theory Comput., 20, 7990, 2024), Zn 2p₃/₂ at 1029.1 eV in Zn (as given in J. Chem. Phys., 68, 696, 1978) and O 1s at 539.9 eV in H₂O (as given in Huang, J. Chem. Theory Comput., 20, 7990, 2024). A shift uses no measured value. The valence edge of amorphous InGaZn₄O₇ is its bulk's, at the layer's middle in the clean stack, in each functional's own bands, and a crystal's includes spin–orbit coupling. Its distance from this cell's last filled level is our DFT code's, with r²SCAN's for PBEsol. A measurement from the Fermi level is higher by that level's height over the edge. An IAO charge is an atom's charge in our DFT code's intrinsic atomic orbitals, in HSE06, without the hole. Atoms keep their numbers in the clean stack. A depth counts from the plane that divides two layers, which an interface's own atoms can lie on either side of. Interface 1 is amorphous InGaZn₄O₇ under amorphous Al₂O₃. Interface 2 is amorphous InGaZn₄O₇ over amorphous Al₂O₃. Added atoms follow the last. A change is an atom's binding energy with the defect, less its own in the clean stack. Places in Å count from the defect's centre, with z across the layers. In the model of the images the defect is three Gaussian charges of either sign, at that centre and 4 Å above and below it, which add up to its own and are fitted to the far atoms' levels.", "mean_lines_of_the_clean_stack": [{"line": "Zn 2p", "layer": "amorphous InGaZn₄O₇", "inner_atoms": 23, "of_which_a_hole_counts_in_the_mean": 3, "shift_eV": "the zero", "Zn 2p₃/₂ binding energy from the valence edge of amorphous InGaZn₄O₇, eV": {"HSE06": 1019.21, "r²SCAN": 1019.88, "PBEsol": 1019.96}, "standard_deviation_of_their_initial_state_shifts_in_PBEsol_eV": 0.23, "slope_of_the_layer's_initial_state_shifts_along_z_in_PBEsol_eV_per_nm": -0.35, "part of the line that is screening by the other layers, in the continuum model, eV": 0.03}, {"line": "O 1s", "layer": "amorphous InGaZn₄O₇", "inner_atoms": 42, "of_which_a_hole_counts_in_the_mean": 3, "shift_eV": "the zero", "O 1s binding energy from the valence edge of amorphous InGaZn₄O₇, eV": {"HSE06": 527.95, "r²SCAN": 528.76, "PBEsol": 529.07}, "standard_deviation_of_their_initial_state_shifts_in_PBEsol_eV": 0.35, "slope_of_the_layer's_initial_state_shifts_along_z_in_PBEsol_eV_per_nm": -0.35, "part of the line that is screening by the other layers, in the continuum model, eV": 0.03}, {"line": "O 1s", "layer": "amorphous Al₂O₃", "inner_atoms": 34, "of_which_a_hole_counts_in_the_mean": 3, "shift_eV": "the zero", "standard_deviation_of_their_initial_state_shifts_in_PBEsol_eV": 0.35, "slope_of_the_layer's_initial_state_shifts_along_z_in_PBEsol_eV_per_nm": 0.39, "part of the line that is screening by the other layers, in the continuum model, eV": -0.05}], "the_same_atoms_in_the_clean_stack": [{"atom": "Zn53", "place": "2.9 Å into the amorphous InGaZn₄O₇ from interface 1", "bonds_angstrom": {"O123": 1.94, "O143": 1.955, "O78": 2.055, "O119": 2.151}, "iao_charge": 1.5, "Zn 2p shift, eV": {"HSE06": 0.42, "r²SCAN": 0.4, "PBEsol": 0.39}, "parts_of_PBEsol's_shift_eV": {"initial_state": 0.24, "final_state": 0.15}}, {"atom": "O122", "place": "2.9 Å into the amorphous InGaZn₄O₇ from interface 1", "bonds_angstrom": {"Zn28": 1.937, "Zn61": 2.002, "Zn23": 2.039, "In22": 2.135}, "O 1s shift, eV": {"HSE06": -0.48, "r²SCAN": -0.42, "PBEsol": -0.35}, "parts_of_PBEsol's_shift_eV": {"initial_state": -0.49, "final_state": 0.14}}], "with_the_defect": [{"charge": "+4", "net_spin_moment_mu_B": 1, "hirshfeld_spins_in_dft's_HSE06": {"O122": 0.14, "O245": 0.2, "N274": 0.56}, "place": "1.7 Å into the amorphous InGaZn₄O₇ from interface 1", "new_bonds_angstrom": {"Zn28–O111": 1.89, "Zn40–O136": 2.2, "Zn49–O112": 2.06, "Zn52–O122": 2.01, "Zn53–N274": 2.0, "Zn61–O228": 2.06, "Zn61–O257": 2.11, "O104–Al146": 1.96, "O122–N274": 1.33, "O137–Al163": 1.95, "Al163–O203": 2.05, "O245–N274": 1.34}, "broken_bonds_angstrom": {"Ga9–O104": 3.02, "In22–O122": 3.83, "Zn23–O122": 4.47, "Zn40–O111": 3.5, "Zn41–O88": 2.32, "Zn43–O89": 2.6, "Zn49–O111": 4.29, "Zn61–O122": 3.1, "Zn62–O239": 3.09, "Zn64–O112": 2.43, "O101–Al149": 2.8, "Al149–O257": 3.36, "Al163–O245": 4.2}, "atoms_with_a_hole": [{"atom": "N274", "which": "added", "place": "1.7 Å into the amorphous InGaZn₄O₇ from interface 1", "bonds_angstrom": {"O122": 1.326, "O245": 1.336, "Zn53": 1.999}, "bond_angles_degrees": [115, 120, 125], "iao_charge": -0.03}, {"atom": "Zn53", "which": "bonded to the added N", "place": "3.1 Å into the amorphous InGaZn₄O₇ from interface 1", "bonds_angstrom": {"O143": 1.965, "O119": 1.996, "N274": 1.999, "O78": 2.069}, "iao_charge": 1.5, "Zn 2p shift, eV": {"HSE06": 1.45, "r²SCAN": 1.4, "PBEsol": 1.31}, "parts_of_PBEsol's_shift_eV": {"initial_state": 1.37, "final_state": -0.06}, "change_eV": {"HSE06": 1.03, "r²SCAN": 1.01, "PBEsol": 0.92}, "parts_of_PBEsol's_change_eV": {"initial_state": 1.14, "final_state": -0.22}}, {"atom": "O122", "which": "bonded to the added N", "place": "1.9 Å into the amorphous InGaZn₄O₇ from interface 1", "bonds_angstrom": {"N274": 1.326, "Zn52": 2.014, "Zn28": 2.073}, "bond_angles_degrees": [110, 116, 117], "iao_charge": -0.68, "O 1s shift, eV": {"HSE06": 3.07}, "change_eV": {"HSE06": 3.55}}], "near_atoms_angstrom": {"N274": [0.0, 0.0, 0.0], "O122": [1.21, 0.52, -0.18], "O245": [-0.67, 0.5, 1.05], "Zn53": [-0.79, -1.22, -1.37], "O78": [-2.52, -0.72, -0.36], "Zn52": [2.62, -0.72, 0.54], "Al146": [-2.26, -0.66, 1.55], "Zn28": [1.59, 1.36, -2.04], "O255": [-2.03, 1.86], "Zn61": [0.28, 1.26, 2.68], "O91": [-1.48, 1.2, -2.35], "O143": [-0.3, -3.09, -0.98], "Ga8": [-2.94, 0.86, -1.31], "O239": [2.06, 1.86, 2.11], "O259": [2.61, -2.15], "O96": [-2.68, 2.44, -0.39], "Zn34": [0.51, -3.14, 1.85]}, "PBEsol's initial-state changes of the near atoms' lines, with no hole, eV": {"O122 1s": 2.78, "O245 1s": 3.11, "Zn53 2p": 1.14, "O78 1s": 0.61, "Zn52 2p": 1.07, "Al146 2p": 1.02, "Zn28 2p": 0.93, "O255 1s": 0.99, "Zn61 2p": 1.32, "O91 1s": 0.79, "O143 1s": 0.88, "Ga8 2p": 0.79, "O239 1s": -0.26, "O259 1s": 1.1, "O96 1s": 0.89, "Zn34 2p": 1.27}}, {"charge": "0", "net_spin_moment_mu_B": 1, "hirshfeld_spins_in_dft's_HSE06": {"N274": 0.69}, "Fermi levels at which our DFT code's HSE06 has it lowest of the charges that stayed at the defect, in eV over the valence edge of amorphous InGaZn₄O₇ where that layer comes nearest, in a gap of 2.47 eV": [1.31, 1.79], "place": "2.2 Å into the amorphous InGaZn₄O₇ from interface 1", "new_bonds_angstrom": {"Zn28–N274": 1.98, "Zn52–N274": 1.95, "Zn53–N274": 1.93, "Zn61–N274": 2.16}, "atoms_with_a_hole": [{"atom": "N274", "which": "added", "place": "2.2 Å into the amorphous InGaZn₄O₇ from interface 1", "bonds_angstrom": {"Zn53": 1.931, "Zn52": 1.945, "Zn28": 1.979, "Zn61": 2.155}, "iao_charge": -1.39}, {"atom": "Zn53", "which": "bonded to the added N", "place": "2.9 Å into the amorphous InGaZn₄O₇ from interface 1", "bonds_angstrom": {"N274": 1.931, "O143": 1.951, "O78": 2.052, "O119": 2.168}, "iao_charge": 1.48, "Zn 2p shift, eV": {"HSE06": 0.16, "r²SCAN": 0.11}, "change_eV": {"HSE06": -0.26, "r²SCAN": -0.29}}, {"atom": "O122", "which": "2.9 Å from the defect's centre", "place": "2.8 Å into the amorphous InGaZn₄O₇ from interface 1", "bonds_angstrom": {"Zn28": 1.964, "Zn61": 1.968, "Zn23": 2.042, "In22": 2.137}, "iao_charge": -1.23, "O 1s shift, eV": {"HSE06": -0.51, "r²SCAN": -0.46, "PBEsol": -0.44}, "parts_of_PBEsol's_shift_eV": {"initial_state": -0.3, "final_state": -0.14}, "change_eV": {"HSE06": -0.03, "r²SCAN": -0.04, "PBEsol": -0.1}, "parts_of_PBEsol's_change_eV": {"initial_state": 0.19, "final_state": -0.29}}], "near_atoms_angstrom": {"N274": [0.0, 0.0, 0.0], "Zn53": [-1.51, -1.0, -0.66], "Zn52": [1.5, -0.74, 1.0], "Zn28": [0.55, 1.18, -1.49], "Zn61": [-0.14, 1.85], "O259": [1.63, -2.15, -0.47], "O122": [-0.19, 2.79, -0.63], "O245": [-1.87, 1.46, 1.98], "O219": [2.59, 1.05, -1.49], "O143": [-1.29, -2.93, -0.43], "O78": [-3.26, -0.31, 0.17], "O215": [1.26, -2.02, 2.5], "O119": [-1.86, -0.95, -2.8], "O239": [1.43, 2.29, 2.24], "O103": [0.65, 0.71, -3.37], "O118": [3.07, 0.18, 1.76], "Al146": [-2.91, 0.0, 2.14]}, "PBEsol's initial-state changes of the near atoms' lines, with no hole, eV": {"Zn53 2p": 0.1, "Zn52 2p": 0.32, "Zn28 2p": 0.08, "Zn61 2p": 0.64, "O259 1s": 0.15, "O122 1s": 0.19, "O245 1s": 0.16, "O219 1s": -0.09, "O143 1s": -0.06, "O78 1s": -0.04, "O215 1s": -0.03, "O119 1s": -0.07, "O239 1s": 0.07, "O103 1s": -0.04, "O118 1s": -0.05, "Al146 2p": 0.07}}, {"charge": "−1", "net_spin_moment_mu_B": 0, "Fermi levels at which our DFT code's HSE06 has it lowest of the charges that stayed at the defect, in eV over the valence edge of amorphous InGaZn₄O₇ where that layer comes nearest, in a gap of 2.47 eV": [1.79, 2.47], "place": "2.1 Å into the amorphous InGaZn₄O₇ from interface 1", "new_bonds_angstrom": {"Zn28–N274": 1.93, "Zn52–N274": 1.88, "Zn53–N274": 1.87, "Zn61–N274": 1.93}, "atoms_with_a_hole": [{"atom": "N274", "which": "added", "place": "2.1 Å into the amorphous InGaZn₄O₇ from interface 1", "bonds_angstrom": {"Zn53": 1.875, "Zn52": 1.88, "Zn61": 1.925, "Zn28": 1.93}, "iao_charge": -1.84, "N 1s binding energy from the valence edge of amorphous InGaZn₄O₇, eV": {"HSE06": 392.91, "r²SCAN": 393.76, "PBEsol": 394.4}}, {"atom": "Zn53", "which": "bonded to the added N", "place": "2.8 Å into the amorphous InGaZn₄O₇ from interface 1", "bonds_angstrom": {"N274": 1.875, "O143": 1.963, "O78": 2.106}, "bond_angles_degrees": [111, 111, 119], "iao_charge": 1.44, "Zn 2p shift, eV": {"HSE06": -0.51, "r²SCAN": -0.45, "PBEsol": -0.37}, "parts_of_PBEsol's_shift_eV": {"initial_state": -0.19, "final_state": -0.18}, "change_eV": {"HSE06": -0.93, "r²SCAN": -0.85, "PBEsol": -0.76}, "parts_of_PBEsol's_change_eV": {"initial_state": -0.43, "final_state": -0.33}}, {"atom": "O122", "which": "2.9 Å from the defect's centre", "place": "2.9 Å into the amorphous InGaZn₄O₇ from interface 1", "bonds_angstrom": {"Zn23": 1.974, "Zn28": 1.999, "Zn61": 2.098, "In22": 2.1}, "O 1s shift, eV": {"HSE06": -1.19, "r²SCAN": -1.1, "PBEsol": -0.97}, "parts_of_PBEsol's_shift_eV": {"initial_state": -1.02, "final_state": 0.05}, "change_eV": {"HSE06": -0.71, "r²SCAN": -0.68, "PBEsol": -0.63}, "parts_of_PBEsol's_change_eV": {"initial_state": -0.54, "final_state": -0.09}}], "near_atoms_angstrom": {"N274": [0.0, 0.0, 0.0], "Zn53": [-1.42, -1.05, -0.63], "Zn52": [1.48, -0.83], "Zn61": [-0.22, 1.63, 1.0], "Zn28": [0.55, 1.05, -1.53], "O122": [-0.17, 2.76, -0.77], "O259": [1.67, -2.33], "O245": [-1.97, 1.43, 1.94], "O219": [2.62, 0.96, -1.6], "O78": [-3.27, -0.37, 0.1], "O143": [-1.28, -3.01, -0.52], "O239": [1.41, 2.22, 2.15], "O215": [1.26, -2.1, 2.4], "O118": [3.07, 0.09, 1.66], "Al146": [-2.93, -0.05, 2.06], "O103": [0.67, 0.66, -3.46], "O119": [-1.86, -1.0, -2.9]}, "PBEsol's initial-state changes of the near atoms' lines, with no hole, eV": {"Zn53 2p": -0.43, "Zn52 2p": -0.48, "Zn61 2p": -0.48, "Zn28 2p": -0.47, "O122 1s": -0.54, "O259 1s": -0.46, "O245 1s": -0.43, "O219 1s": -0.28, "O78 1s": -0.32, "O143 1s": -0.31, "O239 1s": -0.33, "O215 1s": -0.33, "O118 1s": -0.35, "Al146 2p": -0.22, "O103 1s": -0.27, "O119 1s": -0.37}}], "agreement_of_the_functionals_on_the_changes": {"margin": 0.1, "all methods": {"on_each_atom's_sign": {"agree": 4, "disagree": 0, "too_close_to_tell": 1}, "on_each_pair's_order": {"agree": 10, "disagree": 0}}, "r²SCAN against HSE06": {"on_each_atom's_sign": {"agree": 4, "disagree": 0, "too_close_to_tell": 1}, "on_each_pair's_order": {"agree": 10, "disagree": 0}, "mean_difference": 0.01, "mean_absolute_difference_as_percent_of_the_mean_size": 5.7, "mean_absolute_difference_in_changes_between_atoms_as_percent_of_their_mean_size": 5.9}, "PBEsol against HSE06": {"on_each_atom's_sign": {"agree": 3, "disagree": 0, "too_close_to_tell": 1}, "on_each_pair's_order": {"agree": 6, "disagree": 0}, "mean_difference": 0.0175, "mean_absolute_difference_as_percent_of_the_mean_size": 15.9, "mean_absolute_difference_in_changes_between_atoms_as_percent_of_their_mean_size": 15.1}}, "median minutes for one hole on 32 CPUs, with each functional starting from the last one's orbitals": {"PBEsol": 7.7, "r²SCAN": 7.1, "HSE06": 60.4}, "run_times": ["single points of the ground state in VASP, in PBEsol, then r²SCAN, then HSE06, 4 runs (273 atoms): 5,150 to 7,353 s each on 32 vCPUs (AMD EPYC, Intel Xeon).", "single points with a core hole in VASP, in PBEsol, then r²SCAN, then HSE06, 18 runs (273 atoms): 3,204 to 10,407 s each on 32 vCPUs (AMD EPYC, Intel Xeon).", "single points with a core hole in VASP, in PBEsol, then r²SCAN, 2 runs (273 atoms): 2,077 to 2,322 s each on 32 vCPUs (Intel Xeon)."]}